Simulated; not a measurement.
{"formula": "Sc2MoO6", "space_group": "P4_2/mnm", "property": "Seebeck coefficient against doping and temperature", "of": {"carriers": "electrons"}, "method": {"name": "Boltzmann equation at a constant relaxation time, on r²SCAN's bands with spin–orbit coupling", "program": "The DFT code and BoltzTraP2 26.3.1", "known_error": "In our only tests with gaps over 1 eV in r²SCAN, on three oxides and TiCoSb, whose gaps reach 2.2 eV, it fell short of all 14 measured coefficients, typically by a third. Our checks add no k-points between the lines that a note describes, so a value can occasionally be off by several times what they show, above all where many bands cross near an edge, as in a supercell."}, "notes": ["Each mass is that of one parabolic band with as many electrons and the same conductivity or Seebeck coefficient.", "The values without an axis are for grains of all orientations side by side.", "While one sign of carrier conducts, the coefficient depends on how the relaxation time changes with energy, and not on its length. The second set of values has scattering in proportion to the density of states, which in doped crystals missed measurements by more, nearly always falling short, and sometimes had the wrong sign.", "Doping only moves the Fermi level in the static crystal's bands, which is crude at 10²¹ per cm³. Phonon drag and polarons are left out, and whether the crystal can be so doped or so heated isn't calculated.", "The remaining notes are on the crystal's structure and ground state.", "The gap in r²SCAN is typically 20 to 30% too narrow, by our tests."], "caution": "Some of these results are doubtful; see the notes after them.", "structure": {"cell": {"a": 4.752, "c": 9.309}, "sites": [["Sc", "4e", 0, 0, 0.3333], ["Mo", "2a", 0, 0, 0], ["O", "4f", 0.2875, 0.2875, 0], ["O", "8j", 0.3101, 0.3101, 0.3472]], "relaxed_in": "r²SCAN", "starting_structure": "a calculated one from the Alexandria database"}, "values": {"net_doping_per_cm3": [1e+18, 1e+19, 1e+20, 1e+21], "seebeck_coefficient_microvolt_per_K": {"300 K": [-674, -476, -281, -109], "600 K": [-766, -568, -371, -183], "900 K": [-823, -625, -427, -234]}, "seebeck_coefficient_with_scattering_by_density_of_states_microvolt_per_K": {"300 K": [-620, -423, -230, -54], "600 K": [-703, -504, -307, -115], "900 K": [-759, -561, -363, -168]}, "seebeck_coefficient_by_axis_microvolt_per_K": {"a": {"300 K": [-688, -490, -296, -125], "600 K": [-791, -593, -396, -208], "900 K": [-848, -650, -452, -258]}, "c": {"300 K": [-666, -468, -272, -97], "600 K": [-747, -549, -351, -160], "900 K": [-798, -600, -402, -207]}}, "conductivity_over_relaxation_time_1e18_per_ohm_m_s": {"300 K": [0.0095, 0.095, 0.95, 8.8], "600 K": [0.0069, 0.069, 0.69, 6.1], "900 K": [0.0047, 0.047, 0.46, 4.2]}, "conductivity_over_relaxation_time_by_axis_1e18_per_ohm_m_s": {"a": {"300 K": [0.0053, 0.053, 0.54, 5.6], "600 K": [0.0046, 0.046, 0.46, 4.3], "900 K": [0.0035, 0.035, 0.35, 3.3]}, "c": {"300 K": [0.018, 0.18, 1.8, 15], "600 K": [0.012, 0.12, 1.1, 9.6], "900 K": [0.0071, 0.071, 0.7, 6.2]}}, "fermi_level_above_the_conduction_band_bottom_eV": {"300 K": [-0.14, -0.08, -0.01, 0.08], "600 K": [-0.34, -0.22, -0.1, 0.03], "900 K": [-0.58, -0.4, -0.22, -0.03]}, "conductivity_mass_in_electron_masses": {"300 K": [3.0, 3.0, 3.0, 3.2], "600 K": [4.1, 4.1, 4.1, 4.7], "900 K": [6.0, 6.0, 6.1, 6.6]}, "seebeck_mass_in_electron_masses": {"300 K": [4.1, 4.1, 4.1, 4.0], "600 K": [4.1, 4.1, 4.1, 4.1], "900 K": [4.3, 4.3, 4.3, 4.3]}, "highest_power_factor_over_relaxation_time_1e10_W_per_m_K2_s": {"300 K": 11, "600 K": 20, "900 K": 23}, "doping_at_that_power_factor_per_cm3": {"300 K": 5e+20, "600 K": 1e+21, "900 K": 1e+21}, "seebeck_coefficient_at_that_power_factor_microvolt_per_K": {"300 K": -149, "600 K": -183, "900 K": -234}, "gap_of_these_bands_eV": 2.11}, "ground_state": {"method": "r²SCAN", "program": "dft", "energy_above_hull_meV_per_atom": 50, "magnetic_order": "none"}, "notes_on_the_results": {"notes": ["The bands have a gap of 2.11 eV, against a gap of 2.13 eV without spin–orbit coupling.", "Within 0.3 eV of their bottom, the conduction bands have minima at Γ (one valley), at Γ (one valley, 0.08 eV higher), at M (one valley, 0.17 eV higher), at R (2 valleys, 0.23 eV higher) and further off at other points. Valleys with a barrier of under 15 meV between them count as one. Where two bands cross, the interpolation can make the crossing look like a valley.", "The sums count the calculated bands' states within 1.2 eV of the band edges, with BoltzTraP2's limit on the Fermi function's argument (fd._FD_XMAX) set to 60. For the second set, our script finds the mean squared velocity at each energy in bins of 0.005 meV, on up to eight randomly shifted k-meshes.", "BoltzTraP2 interpolated the bands from 214 k-points that symmetry leaves distinct, and misses further points near the edges by about 1 meV. The crystal's lattice planes lie up to 9.3 Å apart, so each k-point near a band edge was put on a line of 12 across the zone, at right angles to those planes. As a check, the sums were repeated with lines of half as many, and with a Fourier series that is smoother from one line to the next, each time with other random shifts. That changes the given tables of Seebeck coefficients and conductivities by 1% or less, with a coefficient's size taken as at least 86 μV/K and at most 500.", "The highest power factor is sought among the dopings of 10¹⁷ to 10²¹ per cm³ that give the coefficient the carriers' own sign, and leave the Fermi level within 0.5 eV of the gap. At 600 and 900 K it is still rising at one of those limits."]}, "run_times": {"this_property": ["r²SCAN+SOC single point with band energies, 2 runs (18 atoms, 75 k-points): 24 s (bands at 8 k-points) and 64 s (bands at 30 k-points) on 4 vCPUs (Intel Xeon).", "r²SCAN+SOC single point with band energies, 2 runs (18 atoms, 75 k-points): 21 s (bands at 51 k-points) and 40 s (bands at 155 k-points) on 16 vCPUs.", "BoltzTraP2, band interpolation and Boltzmann transport, 3 runs (18 atoms, 13 bands): from 11 s (214 irreducible k-points) to 14 s (130 irreducible k-points) on 4 vCPUs (AMD EPYC), summing to 37 s.", "BoltzTraP2, band interpolation and search for valleys (18 atoms, 13 bands, 65 irreducible k-points): 3 s on 4 vCPUs (Intel Xeon).", "Together these used 25 vCPU-minutes."]}}